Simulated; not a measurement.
{"formula": "Ni5Pt4Cu4", "space_group": "I4/m", "property": "electric field gradients and quadrupole couplings", "method": {"name": "r²SCAN", "program": "our DFT code", "known_error": "These runs use our DFT code's usual PAW data, as the ground state did."}, "notes": ["The gradients are for atoms at rest. Vzz is the tensor's principal value of largest size. A coupling is the size of eQVzz/h, for the isotope's tabulated quadrupole moment Q (Stone, IAEA, INDC(NDS)-0833, 2021). A site's number counts its element's sites in the structure's order.", "Spin–orbit coupling is left out, which can move the gradients at and beside Pt. In our tests it moved some heavy elements' by next to nothing, and Bi's in Bi₂Se₃ by over half.", "We haven't compared a gradient at Pt with measurement, so the known error doesn't cover it.", "The gradients are those of the magnetic state, whose order, uneven filling of the orbitals or slight distortion can give a site a gradient or an asymmetry that the structure's symmetry forbids. Where it makes a site's atoms differ, the largest is given. An NQR line leaves out the hyperfine field of that order, which would split it.", "The remaining notes are on the crystal's structure and ground state.", "r²SCAN can give a metal moments that are too large, or that the real one lacks, and can choose the wrong order."], "caution": "Some of these results are doubtful; see the notes after them.", "values": {"sites": {"Ni1": {"Vzz_1e21_V_per_m2": 0.87, "asymmetry": 0.0, "isotope": "61Ni", "quadrupole_coupling_size_MHz": 3.42, "highest_NQR_line_MHz": 1.71}, "Ni2": {"Vzz_1e21_V_per_m2": 1.35, "asymmetry": 0.17, "isotope": "61Ni", "quadrupole_coupling_size_MHz": 5.29, "highest_NQR_line_MHz": 2.66}, "Pt": {"Vzz_1e21_V_per_m2": 5.13, "asymmetry": 0.07, "Vzz_axis": "at right angles to c"}, "Cu": {"Vzz_1e21_V_per_m2": -1.01, "asymmetry": 0.72, "isotope": "63Cu", "quadrupole_coupling_size_MHz": 5.38, "highest_NQR_line_MHz": 2.92}}}, "structure": {"cell": {"a": 9.322, "c": 3.72}, "sites": [["Ni", "2a", 0, 0, 0], ["Ni", "8h", 0.3145, 0.4591, 0], ["Pt", "8h", 0.146, 0.2292, 0], ["Cu", "8h", 0.0778, 0.6097, 0]], "relaxed_in": "r²SCAN", "starting_structure": "a calculated one from the Alexandria database"}, "ground_state": {"method": "r²SCAN", "program": "our DFT code", "energy_above_hull_meV_per_atom": 35, "magnetic_order": "ferromagnetic", "kind_of_order_is_decided_in_this_method": false}, "notes_on_the_results": {"notes": ["Among the atoms of Pt, Vzz lies along 2 different directions.", "By Löwdin's projections in our DFT code, Pt's d orbitals hold 9.13 electrons, and dxy + dx²−y² − (dxz + dyz)/2 − dz² is −0.02, with z along the axis of Vzz. These counts move charge from anions to cations, so they compare only between sites with like neighbours, and to about 0.03 electron. A positive imbalance makes Vzz more positive, but uneven p orbitals, which aren't counted, often outweigh it.", "The gradient at Pt is what is left of large parts that cancel.", "The gradient at Ni1 and Ni2 is less sure than the known error says. In our repeats of gradients over 0.3 × 10²¹ V/m² that passed our other checks, our DFT code's and VASP's sizes differed by over a quarter at 17 of 48 sites of Ni, against 4% of the sites of most other elements.", "At Ni1, Ni2 and Cu, a coarser mesh of k-points may change the gradient by up to a quarter, or by 0.04 × 10²¹ V/m² where it is small.", "The remaining notes are on the crystal's structure and ground state.", "The magnetic order is undecided, since the lowest states are too close to rank with confidence."]}, "run_times": {"this_property": ["Our DFT code, r²SCAN single point with electric field gradients (13 atoms, 1,296 k-points, spin-polarised): 1.9 min on 16 vCPUs (Intel Xeon).", "Our DFT code, r²SCAN single point with electric field gradients on a coarser k-mesh as a check (13 atoms, 648 k-points, spin-polarised): 82 s on 16 vCPUs (Intel Xeon).", "Our DFT code, r²SCAN single point (13 atoms, 648 k-points, spin-polarised): 65 s on 16 vCPUs (AMD EPYC).", "Together these used 70 vCPU-minutes."]}}